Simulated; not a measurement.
{"series": "Ta(CH2)(CH3)2Cl2* → Ta(CH3)2Cl2* + CH2*, on the clean faces of conductors", "what_changes": "the face", "about": "These values are gathered from the members' own records, and the series may have further members that aren't given here. A pair of members is compared in the methods that have both. The methods disagree on it if two put it in opposite orders, each by more than any stated margin, and it's otherwise too close to tell if one is within that margin. Signs are counted likewise. A percentage is null where the mean size is within the margin. Agreement between methods doesn't show that they're right.", "quantities": [{"quantity": "the reaction's energy, in eV", "methods_and_checks": ["Plane-wave PAW DFT. rev-vdW-DF2 made the structures and vibrations, from starts that learned potentials proposed, and r²SCAN+rVV10, optB88-vdW and RPBE are single points on those structures. optB88-vdW is close kin to rev-vdW-DF2, so their agreement shows little, and RPBE has no dispersion, so it binds large fragments too weakly. A star marks what is adsorbed. Each fragment is alone in its cell on a clean face, where a film that grows is crowded and rough. Energies are electronic, with no zero-point energy unless they say so. Against 9 binding energies of H, O and small molecules on Ru, Rh and Ir, derived from measurements, the mean absolute error was 0.33 eV (29% of the mean size) in rev-vdW-DF2, 0.49 (43%) in r²SCAN+rVV10, 0.33 (29%) in optB88-vdW and 0.29 (25%) in RPBE. In rev-vdW-DF2, all of them were too strong. RPBE's error is mostly that of NH₃ and two alkanes, which it binds too weakly or not at all. In rev-vdW-DF2, 7 differences between them of over 0.2 eV (0.61 on average) were 25% off, and 100% had the right sign. So rev-vdW-DF2 missed our pass mark (0.2 eV and 25%, with differences under 50% off and 85% right in sign). Trends between faces are barely tested. No measured case had a halogen, a precursor or a large ligand, or was on Mo or a compound. In all 26 whole reactions that were checked against tabulated enthalpies (of metal halides, carbonyls and RuO₄), all four methods put the way from the gaseous precursor to the film too far uphill, by a mean 1.6 to 1.9 eV a molecule (47% to 57% of the mean size). Their spread doesn't show this error, and how it's shared among the steps is unknown."], "members": [{"member": "Al₃Ta(110)", "rev-vdW-DF2": -0.58, "r²SCAN+rVV10": -0.48, "optB88-vdW": -0.56, "RPBE": -0.48}, {"member": "TaSi₂(10-12)", "note": "Ta(CH3)2Cl2* moves an atom of the slab by 0.94 Å, so it doesn't simply lie on the face as that was cut. CH2* moves an atom of the slab by 0.92 Å, so it doesn't simply lie on the face as that was cut.", "rev-vdW-DF2": -0.14, "r²SCAN+rVV10": -0.19, "optB88-vdW": -0.24, "RPBE": -0.02}, {"member": "ε-TaN(10-11)", "rev-vdW-DF2": -0.56, "r²SCAN+rVV10": -0.49, "optB88-vdW": -0.46, "RPBE": -0.43}], "agreement": {"margin": 0.05, "all methods but RPBE": {"on_each_member's_sign": {"agree": 3, "disagree": 0}, "on_each_pair's_order": {"agree": 2, "disagree": 0, "too_close_to_tell": 1}}, "all methods": {"on_each_member's_sign": {"agree": 2, "disagree": 0, "too_close_to_tell": 1}, "on_each_pair's_order": {"agree": 2, "disagree": 0, "too_close_to_tell": 1}}, "r²SCAN+rVV10 against rev-vdW-DF2": {"on_each_member's_sign": {"agree": 3, "disagree": 0}, "on_each_pair's_order": {"agree": 2, "disagree": 0, "too_close_to_tell": 1}, "mean_difference": 0.04, "mean_absolute_difference_as_percent_of_the_mean_size": 17.2, "mean_absolute_difference_in_changes_between_members_as_percent_of_their_mean_size": 34.1}, "optB88-vdW against rev-vdW-DF2": {"on_each_member's_sign": {"agree": 3, "disagree": 0}, "on_each_pair's_order": {"agree": 2, "disagree": 0, "too_close_to_tell": 1}, "mean_difference": 0.00667, "mean_absolute_difference_as_percent_of_the_mean_size": 17.2, "mean_absolute_difference_in_changes_between_members_as_percent_of_their_mean_size": 45.5}, "RPBE against rev-vdW-DF2": {"on_each_member's_sign": {"agree": 2, "disagree": 0, "too_close_to_tell": 1}, "on_each_pair's_order": {"agree": 2, "disagree": 0, "too_close_to_tell": 1}, "mean_difference": 0.117, "mean_absolute_difference_as_percent_of_the_mean_size": 27.3, "mean_absolute_difference_in_changes_between_members_as_percent_of_their_mean_size": 6.8}}}, {"quantity": "the barrier, as the rise from the reactants to the highest of them, the top and the products, in eV", "methods_and_checks": ["Plane-wave PAW DFT. rev-vdW-DF2 made the structures and vibrations, from starts that learned potentials proposed, and r²SCAN+rVV10, optB88-vdW and RPBE are single points on those structures. optB88-vdW is close kin to rev-vdW-DF2, so their agreement shows little, and RPBE has no dispersion, so it binds large fragments too weakly. A star marks what is adsorbed. Each fragment is alone in its cell on a clean face, where a film that grows is crowded and rough. Energies are electronic, with no zero-point energy unless they say so. Against 15 barriers of small molecules on Ru, Rh, Ir and NiAl, derived from measurements (three are those of functionals that match molecular beams, one of them RPBE), the mean absolute error was 0.41 eV (46% of the mean size) in rev-vdW-DF2, 0.50 (55%) in r²SCAN+rVV10, 0.35 (39%) in optB88-vdW and 0.16 (18%) in RPBE. On average rev-vdW-DF2 put the 7 from the gas 0.56 eV (77%) too low, the 5 splittings on the surface 0.29 eV (31%) too low and the 3 recombinations 0.28 eV (22%) too high. In rev-vdW-DF2, 29 differences between them of over 0.2 eV (0.87 on average) were 58% off, and 86% had the right sign. So rev-vdW-DF2 missed our pass mark (0.2 eV and 25%, with differences under 50% off and 85% right in sign). RPBE met it. Trends between faces are barely tested. No measured case had a halogen, a precursor or a large ligand, or was on Mo or a silicide. In all 26 whole reactions that were checked against tabulated enthalpies (of metal halides, carbonyls and RuO₄), all four methods put the way from the gaseous precursor to the film too far uphill, by a mean 1.6 to 1.9 eV a molecule (47% to 57% of the mean size). Their spread doesn't show this error, and how it's shared among the steps is unknown."], "members": [{"member": "Al₃Ta(110)", "rev-vdW-DF2": 0.4, "r²SCAN+rVV10": 0.5, "optB88-vdW": 0.39, "RPBE": 0.47}, {"member": "TaSi₂(10-12)", "note": "Ta(CH3)2Cl2* moves an atom of the slab by 0.94 Å, so it doesn't simply lie on the face as that was cut. CH2* moves an atom of the slab by 0.92 Å, so it doesn't simply lie on the face as that was cut. ", "rev-vdW-DF2": 0.91, "r²SCAN+rVV10": 1.13, "optB88-vdW": 0.82, "RPBE": 1.24}, {"member": "ε-TaN(10-11)", "rev-vdW-DF2": 0.57, "r²SCAN+rVV10": 0.65, "optB88-vdW": 0.54, "RPBE": 0.44}], "agreement": {"margin": 0.05, "all methods but RPBE": {"on_each_member's_sign": {"agree": 3, "disagree": 0}, "on_each_pair's_order": {"agree": 3, "disagree": 0}}, "all methods": {"on_each_member's_sign": {"agree": 3, "disagree": 0}, "on_each_pair's_order": {"agree": 2, "disagree": 0, "too_close_to_tell": 1}}, "r²SCAN+rVV10 against rev-vdW-DF2": {"on_each_member's_sign": {"agree": 3, "disagree": 0}, "on_each_pair's_order": {"agree": 3, "disagree": 0}, "mean_difference": 0.133, "mean_absolute_difference_as_percent_of_the_mean_size": 21.3, "mean_absolute_difference_in_changes_between_members_as_percent_of_their_mean_size": 27.5}, "optB88-vdW against rev-vdW-DF2": {"on_each_member's_sign": {"agree": 3, "disagree": 0}, "on_each_pair's_order": {"agree": 3, "disagree": 0}, "mean_difference": -0.0433, "mean_absolute_difference_as_percent_of_the_mean_size": 6.9, "mean_absolute_difference_in_changes_between_members_as_percent_of_their_mean_size": 15.7}, "RPBE against rev-vdW-DF2": {"on_each_member's_sign": {"agree": 3, "disagree": 0}, "on_each_pair's_order": {"agree": 2, "disagree": 0, "too_close_to_tell": 1}, "mean_difference": 0.09, "mean_absolute_difference_as_percent_of_the_mean_size": 28.2, "mean_absolute_difference_in_changes_between_members_as_percent_of_their_mean_size": 90.2}}}]}